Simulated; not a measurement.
{"formula": "TaMn8Ru3", "space_group": "P3m1", "property": "electric field gradients and quadrupole couplings", "method": {"name": "r²SCAN", "program": "dft", "known_error": "In our tests on 74 crystals, none a known magnet or with a U, 83 quadrupole couplings lay typically 10% from the measured ones, but small ones can be far off, and in four salts with nearly degenerate d orbitals Fe's Mössbauer splittings were mostly 1.6 to 3 times too large."}, "notes": ["The gradients are for atoms at rest. Vzz is the tensor's principal value of largest size. A coupling is the size of eQVzz/h, for the isotope's tabulated quadrupole moment Q (Stone, IAEA, INDC(NDS)-0833, 2021). A site's number counts its element's sites in the structure's order.", "Spin–orbit coupling is left out, which can move the gradients at and beside Ta. In our tests it moved some heavy elements' by next to nothing, and Bi's in Bi₂Se₃ by over half.", "The remaining notes are on the crystal's structure and ground state.", "A non-collinear magnetic order, of which none was calculated, may be lower.", "r²SCAN can give a metal moments that are too large, or that the real one lacks, and can choose the wrong order."], "caution": "Some of these results are doubtful; see the notes after them.", "structure": {"cell": {"a": 4.834, "c": 7.801}, "sites": [["Ta", "1a", 0, 0, 0], ["Mn", "1b", "1/3", "2/3", 0.0677], ["Mn", "1b", "1/3", "2/3", 0.5684], ["Mn", "3d", 0.1598, 0.8402, 0.3217], ["Mn", "3d", 0.5074, 0.4926, 0.813], ["Ru", "1a", 0, 0, 0.6459], ["Ru", "1c", "2/3", "1/3", 0.1354], ["Ru", "1c", "2/3", "1/3", 0.4975]], "relaxed_in": "r²SCAN", "starting_structure": "a calculated one from the Alexandria database"}, "values": {"sites": {"Ta": {"Vzz_1e21_V_per_m2": -8.61, "asymmetry": 0.28, "isotope": "181Ta", "quadrupole_coupling_size_MHz": 660, "highest_NQR_line_MHz": 140}, "Mn1": {"Vzz_1e21_V_per_m2": -2.58, "asymmetry": 0.28, "Vzz_axis": "along c", "isotope": "55Mn", "quadrupole_coupling_size_MHz": 20.6, "highest_NQR_line_MHz": 6.09}, "Mn2": {"Vzz_1e21_V_per_m2": -3.14, "asymmetry": 0.11, "Vzz_axis": "at 40° to its shortest bond (to Mn)", "isotope": "55Mn", "quadrupole_coupling_size_MHz": 25.1, "highest_NQR_line_MHz": 7.51}, "Mn3": {"Vzz_1e21_V_per_m2": -2.6, "asymmetry": 0.33, "isotope": "55Mn", "quadrupole_coupling_size_MHz": 20.7, "highest_NQR_line_MHz": 6.09}, "Mn4": {"Vzz_1e21_V_per_m2": -2.15, "asymmetry": 0.2, "isotope": "55Mn", "quadrupole_coupling_size_MHz": 17.1, "highest_NQR_line_MHz": 5.09}, "Ru1": {"Vzz_1e21_V_per_m2": 1.73, "asymmetry": 0.05, "isotope": "101Ru", "quadrupole_coupling_size_MHz": 19.3, "highest_NQR_line_MHz": 5.77}, "Ru2": {"Vzz_1e21_V_per_m2": 1.13, "asymmetry": 0.62, "isotope": "101Ru", "quadrupole_coupling_size_MHz": 12.6, "highest_NQR_line_MHz": 3.55}, "Ru3": {"Vzz_1e21_V_per_m2": 2.08, "asymmetry": 1.0, "isotope": "101Ru", "quadrupole_coupling_size_MHz": 23.1, "highest_NQR_line_MHz": 6.11}}}, "ground_state": {"method": "r²SCAN", "program": "dft", "energy_above_hull_meV_per_atom": 196, "magnetic_order": "antiferromagnetic"}, "notes_on_the_results": {"notes": ["By Löwdin's projections, Mn1's d orbitals hold 5.70 electrons, and dxy + dx²−y² − (dxz + dyz)/2 − dz² is −0.06, with z along the axis of Vzz; Mn2's d orbitals hold 5.71 electrons, and dxy + dx²−y² − (dxz + dyz)/2 − dz² is −0.09, with z along the axis of Vzz; Mn3's d orbitals hold 5.78 electrons, and dxy + dx²−y² − (dxz + dyz)/2 − dz² is −0.17, with z along the axis of Vzz. These counts move charge from anions to cations, so they compare only between sites with like neighbours, and to about 0.03 electron. A positive imbalance makes Vzz more positive, but uneven p orbitals, which aren't counted, often outweigh it.", "At Ta, Ru1, Ru2 and Ru3, a coarser mesh of k-points may change the gradient by up to a quarter, or by 0.04 × 10²¹ V/m² where it is small.", "The gradients are those of the magnetic state, whose order, uneven filling of the orbitals or slight distortion can give a site a gradient or an asymmetry that the structure's symmetry forbids. Where it makes a site's atoms differ, the largest is given. Vzz runs from −2.60 to +0.32 at Mn3 and from −2.15 to +1.13 at Mn4. An NQR line leaves out the hyperfine field of that order, which would split it.", "Where the asymmetry is near 1, Vzz's sign and axis say little.", "The remaining notes are on the crystal's structure and ground state.", "In its magnetic order, a distortion strains the crystal by up to 0.7% and shifts atoms by up to 0.08 Å, which is averaged out in the structure that is given."]}, "run_times": {"this_property": ["r²SCAN single point with electric field gradients, 2 runs (24 atoms, spin-polarised): 6.5 min (294 k-points) and 29 min (560 k-points) on 16 vCPUs (AMD EPYC).", "r²SCAN single point (24 atoms, 294 k-points, spin-polarised): 6.0 min on 16 vCPUs (AMD EPYC).", "Together these used 11 vCPU-hours."]}}